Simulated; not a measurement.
{"formula": "Cs2HgPtCl6", "space_group": "I4/mmm", "property": "Bader charges", "method": {"name": "r²SCAN+rVV10, with Bader's analysis of the density", "program": "our DFT code", "known_error": "In our tests on over 100 crystals, our DFT code's and VASP's mean charges of an element differed by 0.01 e in the median, and by about 0.3 e at most, in perchlorates, where our DFT code's match a calculation with all the electrons."}, "notes": ["Sites are numbered by element in the order of the structure's list, and are given only where an element's atoms differ by 0.05 e or more.", "A Bader charge is not an oxidation state: in a salt it's usually smaller, and in an alloy it also counts how the atoms share the space.", "Our own script averages the atoms' charges, and gives any maximum of the density on a bond between two like atoms of a non-metal or metalloid to those atoms.", "The values leave out spin–orbit coupling.", "The remaining notes are on the crystal's structure and ground state.", "In our tests on compounds of Rh, Ir, Pd, Pt or Au with oxygen or a halogen, the gap in r²SCAN+rVV10 was typically 30 to 50% narrower than HSE06's, which may itself be too wide.", "With spin–orbit coupling a gap in r²SCAN+rVV10 is usually too narrow, so it needn't be nearer the real one than the gap without."], "structure": {"cell": {"a": 7.416, "c": 10.703}, "sites": [["Cs", "4d", 0, 0.5, 0.25], ["Hg", "2a", 0, 0, 0], ["Pt", "2b", 0, 0, 0.5], ["Cl", "4e", 0, 0, 0.2194], ["Cl", "8h", 0.2795, 0.2795, 0]], "relaxed_in": "r²SCAN+rVV10", "starting_structure": "a calculated one, made by putting other elements into a structure from the Materials Project or the Crystallography Open Database and relaxing it with the learned potential PET-OMat"}, "values": {"mean_charges_e": {"Cs": 0.89, "Hg": 0.83, "Pt": 0.66, "Cl": -0.54}, "charges_of_unlike_sites_e": {"Cl1": -0.5, "Cl2": -0.56}, "mean_basin_volumes_Å3": {"Cs": 38.4, "Hg": 21.3, "Pt": 18.7, "Cl": 29.6}}, "ground_state": {"method": "r²SCAN+rVV10", "program": "our DFT code", "energy_above_hull_meV_per_atom": 31, "magnetic_order": "none"}, "run_times": {"this_property": ["Our DFT code, r²SCAN+rVV10 single point with Bader charges (10 atoms, 5×5×5 k-mesh): 23 s on 4 vCPUs (Intel Xeon)."]}}